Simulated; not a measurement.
{"formula": "C12H8O4Pb", "space_group": "C2/c", "property": "refractive index and optical absorption", "method": {"name": "r²SCAN+rVV10 by independent particles, moved to HSE06's gap, without excitons, local fields, phonons or spin–orbit coupling", "program": "dft", "known_error": "In our tests on 54 crystals with direct gaps over 1.2 eV, it missed the refractive index measured below the gap by 3% on average, while Abbe numbers were about a quarter too high, and absorption near the edge was often only half the measured."}, "notes": ["Local fields, which are strong in a molecule or a molecular ion, would lower the index most along its bonds, and can halve the birefringence, though they hardly changed a carbonate's. If p, d or f levels of Pb form a band edge, spin–orbit coupling mixes them, which can brighten a weak or forbidden transition, though not one that parity forbids, and can shrink the spread between polarisations.", "The onsets share the error of HSE06's gap. In our tests on 150 semiconductors to which it gave 1 to 4 eV, HSE06 missed the measured gap by 0.3 eV on average, and was up to about 1 eV too narrow in ionic ones.", "Coordinates of k are in the reciprocal axes of the conventional cell.", "The remaining notes are on the crystal's structure and ground state.", "The gap in r²SCAN+rVV10 is typically 20 to 30% too narrow, by our tests."], "values": {"refractive_index_at_long_wavelengths": 2.04, "electronic_permittivity": 4.14, "refractive_index_at_589_nm": 2.24, "refractive_index_at_589_nm_by_polarisation": {"along c": 1.77, "along b": 2.12, "perpendicular to the bc plane": 2.73}, "birefringence_at_long_wavelengths": 0.649, "birefringence_at_589_nm": 0.961, "abbe_number": 4.7, "onset_of_direct_absorption_at_1_per_μm_eV": 2.81, "onset_above_band_gap_eV": 0.07, "onset_of_direct_absorption_at_10_per_μm_eV": 3.01, "direct_absorption_at_589_nm_per_μm": 0, "efficiency_of_an_ideal_solar_cell_0.5_μm_thick_by_direct_absorption_percent": 6.6}, "structure": {"cell": {"a": 24.713, "b": 5.39, "c": 7.761, "beta": 96.48}, "sites": [["Pb", "4e", 0, 0.1592, 0.25], ["H", "8f", 0.0949, 0.4368, 0.5232], ["H", "8f", 0.1569, 0.1161, 0.5511], ["H", "8f", 0.1719, 0.2715, 0.8157], ["H", "8f", 0.2359, 0.1456, 0.1485], ["C", "8f", 0.0728, 0.2252, 0.8729], ["C", "8f", 0.11, 0.4265, 0.9375], ["C", "8f", 0.1612, 0.4261, 0.8947], ["C", "8f", 0.1975, 0.1758, 0.529], ["C", "8f", 0.205, 0.4026, 0.4465], ["C", "8f", 0.2419, 0.0284, 0.5831], ["O", "8f", 0.0263, 0.2088, 0.9299], ["O", "8f", 0.0863, 0.0722, 0.7619]], "relaxed_in": "r²SCAN+rVV10", "starting_structure": "a measured one from the Crystallography Open Database"}, "ground_state": {"method": "r²SCAN+rVV10", "program": "dft", "energy_above_hull_meV_per_atom": 183, "magnetic_order": "none"}, "notes_on_the_results": {"notes": ["Every transition is moved up by 0.61 eV, which makes the least direct gap 2.81 eV, as in HSE06. The band gap in HSE06 is 2.75 eV, and without phonons nothing is absorbed between the two.", "The transition across r²SCAN+rVV10's least direct gap, at the zone-boundary point k = (1, 0, 0), is weak: its Kane energy 2|p|²/m is 0.50 eV, as a mean over polarisations. The first transition at that point whose mean Kane energy is 1 eV or more lies 0.16 eV higher.", "Some polarisation reaches 1 per μm at 2.81 eV, and at 3.25 eV all of them do, a spread of 0.43 eV. The first polarisation lies along b and the last at 5° from c, 90° apart.", "Up to 10 eV, the mean ε₂, smoothed, has 5 peaks, of which the lowest in energy and the most prominent are 11 at 3.3 eV, 1.6 at 4.2 eV, 2.8 at 6.1 eV and 3.1 at 7.5 eV.", "Sunlight (AM1.5G) offers 3.6 mA/cm² above the band gap of 2.75 eV, of which a film 500 nm thick on a mirror, with no reflection at its front, absorbs 2.9 by direct transitions. With only the radiative loss of a perfect absorber with that gap, a film's efficiency would be 6.6%."]}, "run_times": {"this_property": ["HSE06 single point with band energies (50 atoms, 25 k-points, bands at 6 k-points): 64 s on 16 vCPUs (AMD EPYC).", "r²SCAN+rVV10 single point with independent-particle optics, 2 runs (50 atoms, 36 k-points): 32 s (1 k-point for the optics, 66 empty bands) and 11 min (123 empty bands) on 16 vCPUs (AMD EPYC).", "Together these used 3.3 vCPU-hours."]}}